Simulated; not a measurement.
{"formula": "YAl3Ge3", "space_group": "R-3", "property": "optical response and colour of a metal", "method": {"name": "r²SCAN", "program": "dft", "known_error": "In our tests on 21 metals, its reflectance near 633 nm missed the measured one by 4 percentage points in the median, but by 19 to 28 in copper, TiN and AuAl₂, and in an earlier test by 38 in VN."}, "notes": ["The spectrum is that of independent particles, without local fields or spin–orbit coupling. The free electrons' damping isn't calculated, but taken as 0.1 eV. The transitions between bands are smeared by 0.1 eV, and their lifetimes, which would smooth peaks and dips, are left out.", "A reflectance is a flat surface's at normal incidence, and the colour is that of its mirror reflection in daylight. They and ε are means over polarisations. The film is free-standing and has that mean ε, and the sunlight is AM1.5G. The sphere is far smaller than the wavelength, and a value for a range is a mean over photon energy. The dip is the lowest clear local minimum from 390 to 750 nm, and its place is only rough.", "The lowest plasmon is taken as the first energy at which ε₁ rises through zero with an ε₂ under 2, or under 5 if that zero is sharp. The strongest peak of energy loss can lie far higher. Over 8 eV ε₁ often grazes zero, so the plasmon can be many eV wide, and another zero could have counted. Its energy hasn't been tested against measurement."], "values": {"unscreened_plasma_energy_of_free_electrons_eV": 1.69, "least_unscreened_plasma_energy_over_polarisations_eV": 1.48, "polarisation_of_plasmon_and_onset": "across c", "lowest_plasmon_eV": 15.26, "interband_onset_eV": null, "reflectance_percent": {"450 nm": 52, "550 nm": 46, "633 nm": 44, "650 nm": 45}, "permittivity_at_633_nm": {"ε1": 14, "ε2": 14}, "dip_in_reflectance": {"wavelength_nm": 630, "reflectance_percent": 44}, "interband_ε2": {"0.5 eV": 1.6, "0.75 eV": 1.3, "1 eV": 5.8, "1.25 eV": 11, "1.5 eV": 19, "2 eV": 14, "3 eV": 24, "5 eV": 12}, "colour_CIELAB": {"L*": 73, "a*": 1, "b*": -6, "C*": 6}, "sunlight_absorbed_by_an_opaque_piece_percent": 54, "daylight_through_a_10_nm_film_percent": 25, "width_of_hyperbolic_range_eV": 0.0, "absorption_of_a_small_sphere_in_water_um2_per_um3": {"400 to 700 nm": 7.6, "700 to 1350 nm": 2.2}, "mean_interband_ε2_from_800_to_2500_nm": 7.5}, "structure": {"cell": {"a": 7.178, "c": 20.604}, "sites": [["Y", "6c", 0, 0, 0.1662], ["Al", "18f", 0.0027, 0.3339, 0.6224], ["Ge", "18f", 0.0016, 0.3314, 0.4169]], "relaxed_in": "r²SCAN", "starting_structure": "a calculated one from the Alexandria database"}, "ground_state": {"method": "r²SCAN", "program": "dft", "energy_above_hull_meV_per_atom": 0, "magnetic_order": "none"}, "notes_on_the_results": {"notes": ["The free electrons' plasma energy is 1.69 eV (1.8 across c and 1.5 along c). The plasmon is given for light polarised across c, where the crystal conducts best. That polarisation's ε₁ first rises through zero at 0.44 eV, but with an ε₂ of 5.5 that is too damped to count as a plasmon. The lowest zero that is sharp, or has little loss, is the plasmon at 15.26 eV.", "Up to 8 eV, the mean ε₂ of the transitions between bands has local peaks of 19 at 1.6 eV and 24 at 3.0 eV. For light polarised across c, the ε₂ of the transitions between bands is already over 1 at 0.3 eV, the lowest energy that is looked at, so no onset is given. But it falls under 1 higher up. Counting only energies below 5 eV, it stays there longest from 0.54 eV, and that stretch ends at 0.87 eV. A clear window, in which it stays under 1 just above the plasmon, is looked for only where the plasmon lies under 5 eV.", "At 633 nm, depending on the polarisation, it reflects 43% across c and 46% along c, a contrast of 3 points.", "The absorption of a small sphere of it in water has no strong, clear peak between 0.5 and 5 eV, but rises to 41 μm² per μm³ by 5 eV. The sphere's plasmon needs ε₁ near −3.5 and a small ε₂.", "From 0.3 eV, the lowest energy that is looked at, to 0.43 eV, ε₁ is negative for one polarisation and positive for another, and that is the widest of several such stretches. But to count as hyperbolic it has to be larger in size than ε₂ in both, and no such range is 0.05 eV wide. Within that stretch it comes nearest at 0.36 eV, where ε is −8.6 + 11i across c and 8.0 + 8.5i along c."]}, "run_times": {"this_property": ["r²SCAN single point with independent-particle optics (14 atoms, 6×6×6 k-mesh, 160 bands, k·p interpolation between the k-points): 35 s on 16 vCPUs (AMD EPYC)."]}}